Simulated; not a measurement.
{"formula": "LiOH·H2O", "space_group": "C2/m", "property": "dielectric response", "method": {"name": "r²SCAN perturbation theory for the field, and r²SCAN+rVV10 finite displacements for the vibrations, at 0 K", "program": "dft"}, "notes": ["Harmonic stretches of bonds to H lie several per cent above the real ones.", "Any group that turns in the real crystal, and would add to the static permittivity, is held here in one orientation.", "The indices and the reflectance, at normal incidence, hold well below the gap and above the vibrations, and the polarisability is by Clausius and Mossotti's relation. A single permittivity is a mean over directions, and the single index and the reflectance follow from the mean electronic permittivity. The principal indices are listed lowest first, and the birefringence is their spread.", "Tensors have x along a and y in the plane of a and b, and a Born tensor is that of the atom at its site's listed position, with a row for each direction of the field. An element's sites are numbered in the structure's order.", "The listed frequencies are harmonic, at Γ and transverse, with each degenerate set given once. Stability away from Γ wasn't calculated.", "The remaining notes are on the crystal's structure and ground state.", "The gap in r²SCAN+rVV10 is typically 20 to 30% too narrow, by our tests."], "caution": "The crystal's structure or ground state is in some doubt; see the notes after the results.", "structure": {"cell": {"a": 7.25, "b": 8.208, "c": 3.127, "beta": 109.18}, "sites": [["Li", "4g", 0, 0.1524, 0], ["O", "4h", 0, 0.2934, 0.5], ["O", "4i", 0.2158, 0, 0.0976], ["H", "4i", 0.2396, 0, 0.8108], ["H", "8j", 0.1127, 0.3686, 0.6457]], "relaxed_in": "r²SCAN+rVV10", "starting_structure": "a measured one from the Crystallography Open Database"}, "values": {"static_permittivity": 4.59, "electronic_permittivity": 2.26, "ionic_permittivity": 2.33, "refractive_index": 1.5, "principal_refractive_indices": [1.465, 1.506, 1.54], "birefringence": 0.075, "reflectance_below_the_gap": 0.041, "electronic_polarisability_Å3_per_formula_unit": 3.11, "static_permittivity_tensor": [[4.74, 0, 1.25], [0, 4.75, 0], [1.25, 0, 4.29]], "electronic_permittivity_tensor": [[2.26, 0, 0.11], [0, 2.27, 0], [0.11, 0, 2.26]], "born_charges_e": [{"site": "Li", "mean": 0.99, "tensor": [[1.0, 0, 0], [0, 1.03, 0], [0.01, 0, 0.93]]}, {"site": "O1", "mean": -1.28, "tensor": [[-1.35, 0, -0.3], [0, -1.27, 0], [-0.34, 0, -1.23]]}, {"site": "O2", "mean": -1.4, "tensor": [[-1.48, 0, -0.35], [0, -1.45, 0], [-0.32, 0, -1.27]]}, {"site": "H1", "mean": 0.35, "tensor": [[0.31, 0, 0.01], [0, 0.33, 0], [-0.01, 0, 0.4]]}, {"site": "H2", "mean": 0.67, "tensor": [[0.76, 0.42, 0.32], [0.45, 0.68, 0.34], [0.33, 0.32, 0.58]]}], "infrared_active_frequencies_cm-1": [219, 343, 358, 456, 474, 495, 612, 666, 893, 994, 1057, 1641, 2955, 3001, 3723], "permittivity_that_each_adds": [0.02, 0.47, 0.3, 0.19, 0.44, 0.33, 0.12, 0.13, 0.07, 0.0, 0.08, 0.02, 0.06, 0.11, 0.0], "other_optical_frequencies_cm-1": [81, 123, 149, 218, 269, 406, 410, 448, 555, 619, 696, 871, 1003, 1065, 1764, 2818, 3016, 3723], "highest_polar_longitudinal_frequency_cm-1": 3736}, "measured": ["Measured: highest zone-centre phonon 3570 cm⁻¹ (diffuse-reflectance infrared spectroscopy).", "Measured: refractive index 1.46 (monoclinic, at 589 nm, least principal value, 298 K)."], "ground_state": {"method": "r²SCAN+rVV10", "program": "dft", "energy_above_hull_meV_per_atom": 0, "magnetic_order": "none"}, "notes_on_the_results": {"notes": ["Of the 2.33 that the ions add to the mean permittivity, 0.47 comes from the vibration at 343 cm⁻¹ (kinetic energy 91% O), 0.44 from that at 474 cm⁻¹ (74% Li and 17% O) and 0.33 from that at 495 cm⁻¹ (76% Li and 20% O). The polar vibrations' mean frequency, weighted by what each adds and taken over inverse squares, is 452 cm⁻¹.", "The lowest optical vibration's kinetic energy is 84% O, and the highest one's 94% H.", "The structure's symmetry forbids piezoelectricity.", "The remaining notes are on the crystal's structure and ground state.", "Learned potentials relaxed some other structures of this formula and put them higher, and DFT didn't calculate them, so one may still be lower."], "on_the_method": {"known_error": "In our tests against measurements, in r²SCAN, electronic permittivities of main-group and closed-shell compounds were typically 4% too high (65 crystals), and static ones under 20 were 4% off (85, mostly measured at room temperature), but no tested crystal was molecular or hydrogen-bonded."}}, "run_times": {"this_property": ["r²SCAN+rVV10 finite-difference Γ-point phonons with their ground state (12 atoms, 112 k-points): 16 s on 16 vCPUs (AMD EPYC).", "r²SCAN DFPT permittivity and Born charges with their ground state (12 atoms, 112 k-points, further k-points of its own for the field's response): 8 s on 16 vCPUs (AMD EPYC).", "Together these used 6.4 vCPU-minutes."]}}